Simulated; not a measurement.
{"film": "amorphous In–Ga–Zn oxide (In:Ga:Zn = 1:3:6)", "defect": "none", "method": "Plane-wave PAW DFT in VASP 6.6.1, with the potentials In_d, Ga_d_GW, Zn, O and H, at 450 eV, in a periodic amorphous cell of about 72 metal atoms, made self-consistent at the one k-point (¼, ¼, ¼). Each run begins with a rough one in PBEsol, which in a charged cell gives a BRMIX warning, as it starts from neutral atoms. Every run is a single point at a structure that r²SCAN relaxed in our DFT code, in a cell that a learned potential had quenched. The O K edge is the absorption of X-rays by one O's 1s electron, in the dipole approximation, as the mean of three polarisations. The cell is made self-consistent, without spin, with a whole 1s electron or half of one taken from that O and from the cell, in the meta-GGA r²SCAN or LAK. With that density held, the empty levels are found at four special k-points. A line's energy is its level, plus the cost in total energy of the whole hole in the same functional, plus one constant for each method, which puts crystalline ZnO's highest peak at 537.6 eV, the median of seven published spectra, which span 1.1 eV. Lines are Gaussians, 1 eV wide at half height, and there are no vibrations or excitations of a second electron. Everything is for 528 to 548 eV. The edge is where the cross-section first reaches 0.25 Mb, the mean energy is weighted by it, and a peak is a maximum that stands out by 3% of the highest. An initial-state shift is the depth of r²SCAN's 1s level with no hole, less the mean in the perfect cell. The O were drawn at random. In, Ga and Zn count as bonded to O within 2.65, 2.35 and 2.5 Å, and to H within 2.45, 2.2 and 2.25, and H to O within 1.3.", "film's_making": "The film is modelled by 8 cubic, periodic and stoichiometric cells of 154 atoms, with no surface and no hydrogen of their own. A learned potential cooled each from a melt, at 10 K/ps from 1,900 to 700 K, at no pressure. r²SCAN relaxed the cells to zero pressure, though a cube keeps a shear stress of about 1 GPa, and aged them: it put a vacancy (neutral, and +2) or a proton at each O, or a hydride beside each metal atom, relaxed, undid that and relaxed again, and kept any form that was over 0.04 eV lower with no O–O or metal–metal bond. A wider search can still find lower ones. A sputtered or ALD film isn't made so, and its structure may differ.", "known_errors": "At three sites in r²SCAN with a whole hole, a 3×3×3 mesh in place of the four k-points changed the cross-section by 1% on average, and moved the edge and peaks by at most 0.1 eV, though a faint peak can come or go. No larger cell was tried, and no second code has repeated a spectrum.", "lab_check": "Six measured peaks of crystalline β-Ga₂O₃, In₂O₃ and Mg(OH)₂ were compared with our nearest ones. On the scale that we had fixed beforehand, from the highest peaks of ZnO and MgO, r²SCAN's with a whole hole were 1.0 eV off on average, or 30% of the peaks' spacing, which misses our bar of 15%. That matched different peaks of MgO, so after seeing the spectra we set the scale here on ZnO alone. On it the miss is 0.5 eV (15%) with a whole hole in either functional, which is no fresh test. Half a hole does as well on the oxides, but gives no separate first peak in the hydroxide. The heights weren't checked, and we found no measured spectrum of a film like these or of a defect.", "summary_of": "O K edges", "density_g/cm³": 5.44, "cells": 8, "the edge of an O drawn at random, in eV": {"values": 64, "mean": {"r²SCAN, whole hole": 532.27, "r²SCAN, half a hole": 532.2, "LAK, whole hole": 532.19}, "standard_deviation": {"r²SCAN, whole hole": 0.44, "r²SCAN, half a hole": 0.52, "LAK, whole hole": 0.45}, "least": {"r²SCAN, whole hole": 531.07, "r²SCAN, half a hole": 530.78, "LAK, whole hole": 531.02}, "most": {"r²SCAN, whole hole": 533.49, "r²SCAN, half a hole": 533.55, "LAK, whole hole": 533.45}, "mean_by_the_atom's_neighbours,_or_for_a_hydroxyl's_H_by_its_O's": {"Ga2Zn (8 values)": {"r²SCAN, whole hole": 532.61, "r²SCAN, half a hole": 532.63, "LAK, whole hole": 532.55}, "Ga2Zn2 (3 values)": {"r²SCAN, whole hole": 533.1, "r²SCAN, half a hole": 533.17, "LAK, whole hole": 533.05}, "GaZn2 (9 values)": {"r²SCAN, whole hole": 532.24, "r²SCAN, half a hole": 532.18, "LAK, whole hole": 532.17}, "GaZn3 (9 values)": {"r²SCAN, whole hole": 532.54, "r²SCAN, half a hole": 532.49, "LAK, whole hole": 532.43}, "InGa2 (3 values)": {"r²SCAN, whole hole": 532.59, "r²SCAN, half a hole": 532.58, "LAK, whole hole": 532.56}, "InGaZn (6 values)": {"r²SCAN, whole hole": 532.07, "r²SCAN, half a hole": 531.95, "LAK, whole hole": 532.02}, "InGaZn2 (7 values)": {"r²SCAN, whole hole": 532.07, "r²SCAN, half a hole": 531.98, "LAK, whole hole": 531.98}, "InZn2 (3 values)": {"r²SCAN, whole hole": 531.55, "r²SCAN, half a hole": 531.44, "LAK, whole hole": 531.46}, "InZn3 (6 values)": {"r²SCAN, whole hole": 531.95, "r²SCAN, half a hole": 531.76, "LAK, whole hole": 531.85}, "Zn4 (3 values)": {"r²SCAN, whole hole": 532.24, "r²SCAN, half a hole": 532.12, "LAK, whole hole": 532.12}}}, "the mean energy of an O drawn at random, in eV": {"values": 64, "mean": {"r²SCAN, whole hole": 538.59, "r²SCAN, half a hole": 538.92, "LAK, whole hole": 538.54}, "standard_deviation": {"r²SCAN, whole hole": 0.19, "r²SCAN, half a hole": 0.24, "LAK, whole hole": 0.2}, "least": {"r²SCAN, whole hole": 538.13, "r²SCAN, half a hole": 538.35, "LAK, whole hole": 538.06}, "most": {"r²SCAN, whole hole": 539.15, "r²SCAN, half a hole": 539.44, "LAK, whole hole": 539.11}, "mean_by_the_atom's_neighbours,_or_for_a_hydroxyl's_H_by_its_O's": {"Ga2Zn (8 values)": {"r²SCAN, whole hole": 538.67, "r²SCAN, half a hole": 539.1, "LAK, whole hole": 538.64}, "Ga2Zn2 (3 values)": {"r²SCAN, whole hole": 538.52, "r²SCAN, half a hole": 538.96, "LAK, whole hole": 538.49}, "GaZn2 (9 values)": {"r²SCAN, whole hole": 538.71, "r²SCAN, half a hole": 539.04, "LAK, whole hole": 538.65}, "GaZn3 (9 values)": {"r²SCAN, whole hole": 538.7, "r²SCAN, half a hole": 539.06, "LAK, whole hole": 538.64}, "InGa2 (3 values)": {"r²SCAN, whole hole": 538.62, "r²SCAN, half a hole": 539.0, "LAK, whole hole": 538.61}, "InGaZn (6 values)": {"r²SCAN, whole hole": 538.44, "r²SCAN, half a hole": 538.73, "LAK, whole hole": 538.4}, "InGaZn2 (7 values)": {"r²SCAN, whole hole": 538.56, "r²SCAN, half a hole": 538.86, "LAK, whole hole": 538.53}, "InZn2 (3 values)": {"r²SCAN, whole hole": 538.3, "r²SCAN, half a hole": 538.52, "LAK, whole hole": 538.21}, "InZn3 (6 values)": {"r²SCAN, whole hole": 538.65, "r²SCAN, half a hole": 538.91, "LAK, whole hole": 538.58}, "Zn4 (3 values)": {"r²SCAN, whole hole": 538.61, "r²SCAN, half a hole": 538.86, "LAK, whole hole": 538.54}}}, "film's_spectrum,_as_the_mean_of_64_O": {"cross-section_in_Mb_at_every_0.5_eV_from_528_eV": {"r²SCAN, whole hole": "0.00 0.00 0.00 0.00 0.00 0.01 0.03 0.09 0.19 0.36 0.56 0.74 0.88 0.97 0.98 0.95 0.91 0.87 0.87 0.86 0.82 0.75 0.68 0.61 0.56 0.51 0.47 0.45 0.42 0.40 0.38 0.37 0.36 0.35 0.34 0.34 0.33 0.34 0.34 0.34 0.35", "r²SCAN, half a hole": "0.00 0.00 0.00 0.00 0.01 0.02 0.06 0.13 0.23 0.35 0.49 0.63 0.77 0.89 0.95 0.96 0.97 1.00 1.04 1.06 1.04 0.98 0.90 0.82 0.74 0.68 0.63 0.59 0.55 0.51 0.49 0.46 0.44 0.42 0.41 0.40 0.39 0.39 0.39 0.39 0.39", "LAK, whole hole": "0.00 0.00 0.00 0.00 0.00 0.01 0.04 0.10 0.22 0.39 0.58 0.75 0.87 0.95 0.95 0.92 0.87 0.84 0.83 0.82 0.78 0.71 0.64 0.59 0.53 0.49 0.46 0.43 0.41 0.38 0.37 0.36 0.35 0.34 0.33 0.33 0.33 0.33 0.33 0.34 0.34"}, "peaks_in_eV_(and_Mb)": {"r²SCAN, whole hole": "534.8 (0.99)", "r²SCAN, half a hole": "537.5 (1.06)", "LAK, whole hole": "534.8 (0.96)"}, "edge_eV": {"r²SCAN, whole hole": 532.19, "r²SCAN, half a hole": 532.1, "LAK, whole hole": 532.1}, "mean_energy_eV": {"r²SCAN, whole hole": 538.59, "r²SCAN, half a hole": 538.92, "LAK, whole hole": 538.54}}}